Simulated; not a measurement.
{"formula": "YAlIrO6", "space_group": "P-31c", "property": "relaxed structure and formation energy", "method": {"name": "r²SCAN", "program": "our DFT code", "known_error": "On oxides and halides in our tests, it missed measured formation enthalpies by 0.07 eV per atom and volumes by 1% on average. Its competing phases and elements may have used any of our builds. Put on one zero, their energies agreed within 0.13 meV per atom in nine of ten, but about one magnetic run in fifty ended in another state."}, "notes": ["A learned potential took the relaxation's first steps, and DFT finished it. No distortion of lower symmetry was looked for, except any that an order of spins or orbitals brings, so the crystal may be unstable against one.", "The values with spin–orbit coupling rest on a further run, with no atom moved and the spins started along c. All the others leave it out. In our tests on six compounds, our DFT code and VASP differed by 0.01 eV per atom on average in the coupling's effect on the formation energy.", "The hull is built from a list of measured and predicted phases of these elements, in the same method. Most of those were relaxed by a learned potential and then loosely by DFT, which in a few left the potential's cell as it was.", "In our tests the cohesive energies of 22 transition metals missed by 0.4 eV per atom on average, and a compound carries its elements' errors in proportion.", "Our list of phases has no other structure of this formula, so none was compared.", "Its gap is called direct or indirect in the zone of the magnetic cell, which is twice as large as the crystal's primitive cell and folds its bands.", "The magnetic orders were compared without spin–orbit coupling, which is strong on Ir, and can change which is lowest.", "r²SCAN can choose the wrong magnetic order, or give one to a crystal that really has none."], "caution": "Some of these results are doubtful; see the notes after them.", "structure": {"cell": {"a": 5.009, "c": 9.732}, "sites": [["Y", "2b", 0, 0, 0], ["Al", "2c", "1/3", "2/3", 0.25], ["Ir", "2d", "2/3", "1/3", 0.25], ["O", "12i", 0.0043, 0.3643, 0.143]], "relaxed_in": "r²SCAN", "before_relaxation": {"source": "a calculated one from the Alexandria database", "space_group": "P-31c", "cell": {"a": 5.068, "c": 9.817}, "sites": [["Y", "2b", 0, 0, 0], ["Al", "2c", "1/3", "2/3", 0.25], ["Ir", "2d", "2/3", "1/3", 0.25], ["O", "12i", 0.0056, 0.3646, 0.1426]]}}, "values": {"formation_energy_eV_per_atom": -2.33, "energy_above_hull_meV_per_atom": 18, "cohesive_energy_eV_per_atom": 5.87, "band_gap_eV": 0.6, "gap_is_direct": false, "least_direct_gap_eV": 0.73, "density_g_per_cm3": 6.35, "volume_Å3_per_atom": 11.75, "magnetic_order": "antiferromagnetic", "net_moment_μB_per_formula_unit": 0.0, "formation_energy_with_spin_orbit_eV_per_atom": -2.34, "band_gap_with_spin_orbit_eV": 0.56, "dimensions_of_bonding": 3, "is_polar": false, "nearest_neighbours_Å": {"Al–O": 1.9, "Ir–O": 1.93, "Y–O": 2.29}, "neighbours": {"Y": "6 O at 2.29 Å [YO₆ octahedron, angles 87 to 93°]", "Al": "6 O at 1.90 Å [AlO₆ octahedron, angles 82 to 93°]", "Ir": "6 O at 1.93 Å [IrO₆ octahedron, angles 81 to 93°]", "O": "1 Al at 1.90 Å, 1 Ir at 1.93 Å (Al–O–Ir 98°) and 1 Y at 2.29 Å"}, "shortest_distances_of_other_pairs_Å": {"Al–Ir": 2.89, "Y–Al": 3.78, "Y–Ir": 3.78}, "lowest_mixture_of_other_formulas": [{"formula": "AlIrO4", "space_group": "I4_1md", "share_of_atoms": 0.481, "formation_energy_eV_per_atom": -1.879, "structure_is_from": "Alexandria"}, {"formula": "Y3IrO7", "space_group": "Cmcm", "share_of_atoms": 0.34, "formation_energy_eV_per_atom": -2.945, "structure_is_from": "Alexandria"}, {"formula": "Y3Al5O12", "space_group": "Ia-3d", "share_of_atoms": 0.123, "formation_energy_eV_per_atom": -3.578, "structure_is_from": "the Materials Project"}, {"formula": "O2", "space_group": "C2/m", "share_of_atoms": 0.056, "formation_energy_eV_per_atom": -0.028, "structure_is_from": "the Materials Project"}], "energy_above_that_mixture_meV_per_atom": 18}, "notes_on_the_results": {"notes": ["Through its 6 O, Y shares corners with 6 Al and 6 Ir. Through its 6 O, Al shares edges with 3 Ir, and corners with 6 Y. Through its 6 O, Ir shares edges with 3 Al, and corners with 6 Y.", "The formation energy is relative to hcp Y (ferromagnetic in r²SCAN, unlike the real metal; the moments lower that metal by about 40 meV per Y atom), fcc Al, fcc Ir and O₂ molecules.", "The magnetic order is undecided, since the states that were compared may fill their orbitals differently.", "Without a U, the gap in r²SCAN of a compound with moments on an open d shell can be several times too narrow."]}, "run_times": {"relaxation_and_ground_state": ["The learned potential PET-MAD, first guess at the structure, which DFT may not use (18 atoms): 13 s on 4 vCPUs (AMD EPYC).", "Our DFT code, r²SCAN single point, 7 runs (18 atoms): from 8 s (75 k-points, light settings) to 17 s (96 k-points, spin-polarised, light settings) on 4 vCPUs (AMD EPYC), summing to 91 s.", "Our DFT code, r²SCAN single point, 6 runs (spin-polarised): from 10 s (18 atoms, 256 k-points) to 26 s (36 atoms, 90 k-points) on 16 vCPUs (AMD EPYC), summing to 96 s.", "Our DFT code, r²SCAN relaxation, 2 runs (spin-polarised, 5 steps): 11 s (18 atoms, 108 k-points) and 29 s (36 atoms, 54 k-points) on 16 vCPUs (AMD EPYC).", "Our DFT code, r²SCAN single point with band energies, 4 runs (36 atoms, spin-polarised): from 20 s (36 k-points, bands at 14 k-points) to 78 s (90 k-points, bands at 122 k-points) on 16 vCPUs (AMD EPYC), summing to 2.7 min.", "Our DFT code, r²SCAN+SOC single point with band energies (36 atoms, 36 k-points, bands at 14 k-points): 4.3 min on 16 vCPUs (AMD EPYC).", "Together these used 2.6 vCPU-hours."]}}